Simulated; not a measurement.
{"material": "amorphous SiO₂/largely crystalline HfO₂ with an oxide layer of 50% Dy and 50% Ga", "family": "dipole layers between amorphous silica and largely crystalline hafnia", "design": {"dopant": "Ga", "codopant": "Dy", "share": 50}, "added_cations_1e14_per_cm2": {"Dy": 3.63, "Ga": 3.63}, "method": "Learned potentials made this structure. NEP89 quenched the two films, and PET-MAD relaxed them, and then, with every mass set to 25 u, melted the middle of the stack at 5000 K, held it at 3200 K for 4.5 ps, cooled it to 1400 K in 9 ps and then to 100 K, and relaxed it. r²SCAN in our DFT code at 500 eV (PAW, Γ point, dipole correction) then relaxed it for up to 12 steps, towards 0.12 eV/Å. Atoms tagged 0 stayed where the potentials put them, and those tagged 2 moved as one body. The undoped stacks' and crystalline oxides' values were calculated beforehand in our DFT code, with the same PAW files. A threshold shift is the vacuum step of a blank, which is the same stack with a layer of HfO₂, less this stack's. The learned potential is poor for open 4f shells, so it melted Y in place of Dy, and only the DFT relaxation tells the two apart. There Dy is trivalent, with its 4f electrons held in the core, so their levels are left out of the gap.", "check_against_measurements": "This method missed its check: for six elements, differences between mean shifts were 0.32 V off, where 0.25 was allowed and predicting no change gives 0.44. That supports a large change's direction, and not its size. The other quantities are unchecked. Measured with Dy alone, in other stacks: about −0.25 V from a 1 nm cap, of which an unknown share reached the interface (Van Elshocht et al., Journal of Vacuum Science and Technology B 27, 209, 2009). No measured shift was compared for Ga.", "limits": "There is no silicon channel, gate metal or fixed charge, and the layer was put at the interface by hand. The potentials have no explicit long-range electrostatics. PET-MAD's energies favour large dipoles more than r²SCAN's do, so it probably exaggerates differences between layers. The slab's free faces can set its gap. The melt's height is fixed by an assumed volume for each oxide, which the added thickness mostly repeats.", "note": "This is one small glass. Its step scatters from glass to glass by 0.6 to 1.2 V, depending on the layer, so only the mean of many is a prediction. A state's shares are as our DFT code divides it among the atoms, and another division would give other shares.", "caution": "Some of these results are doubtful; see the notes after them.", "zero_of_the_shifts": "The blank only adds HfO₂ to HfO₂, which should shift nothing, yet its vacuum step lies 0.26 ± 0.05 V from that of the stack with no layer, for an unknown cause. So the zero of these shifts is unsure by about that much, and those from the blank were mostly more negative than the measured ones. This layer's mean shift is negative from the blank and positive from the stack with no layer, so the calculation doesn't show which way it moves a threshold.", "threshold_shift_of_all_cells_V": {"mean": -0.204, "standard_error": 0.069, "cells": 127, "mean_from_the_stack_with_no_layer": 0.061}, "r2SCAN": {"vacuum_step_hafnia_less_silica_eV": -1.704, "slab_gap_eV": 4.306, "highest_filled_state_shares": {"Si": 0.03, "O": 0.95, "Hf": 0.01, "Dy": 0.01, "Ga": 0.0}, "lowest_empty_state_shares": {"Si": 0.0, "O": 0.4, "Hf": 0.58, "Dy": 0.0, "Ga": 0.01}, "threshold_shift_V": -0.148, "largest_force_left_eV_per_angstrom": 0.105, "dopants": {"Dy": {"effective_coordination_number": 4.66, "oxygen_bond_angstrom": 2.241, "share_of_its_oxygens_on_Si": 0.64, "share_of_its_oxygens_on_Hf": 0.21}, "Ga": {"effective_coordination_number": 4.01, "oxygen_bond_angstrom": 1.861, "share_of_its_oxygens_on_Si": 0.31, "share_of_its_oxygens_on_Hf": 0.56}}, "Si_O_Si_bridges": 41, "oxygens_on_one_Si": 14, "O_O_bonds": 0}, "structure_from_the_learned_potentials": {"cell_angstrom": [10.5, 10.5, 29.0], "elements": "Si Si Si O O O O O Si O O O O O O O O O Si O Si O O O Si O O O O O Si O Si O O Si Si O Si Si Si O O O Si O O O Si O O Si O Si Si O O O O O O O O Si O O O Si Si O Si Si Hf O O Hf Hf O Hf O O O O O O Hf O Hf O Hf Hf O O Hf Hf O O O O Hf O O Hf O O O O Hf Hf Hf O Hf O O O O O Hf O O O O O Hf O Hf Hf O Hf O O O Hf O Hf O O O O O Hf O O O O O O Dy O O Dy O Ga Ga O O O Dy Ga O O Ga O Dy", "tags": "10100011001001011011010010101011010110001111011001101101000110010101100012212221222112122222121212221112112111221111212111212122111122222121112111111111111111111111", "positions_angstrom": [[5.323, 9.358, 10.73], [5.356, 6.507, 5.935], [5.509, 1.597, 9.28], [4.18, 5.397, 5.774], [1.628, 4.806, 5.702], [1.114, 8.47, 7.869], [4.785, 2.48, 10.418], [4.629, 4.133, 12.449], [8.049, 5.33, 6.146], [6.78, 2.412, 8.599], [9.38, 3.311, 12.024], [6.089, 2.103, 6.082], [2.906, 4.525, 7.998], [3.318, 1.904, 12.593], [0.042, 10.028, 6.07], [5.996, 1.989, 12.707], [6.141, 6.199, 11.997], [6.75, 5.894, 5.341], [3.073, 5.573, 9.193], [9.352, 6.546, 12.916], [1.043, 8.726, 6.276], [5.615, 8.056, 9.785], [2.514, 9.02, 5.717], [9.442, 9.755, 8.403], [0.791, 1.683, 9.551], [4.476, 9.098, 7.621], [3.679, 9.359, 10.676], [7.927, 3.803, 6.655], [2.099, 10.089, 12.494], [8.487, 1.21, 6.852], [1.936, 6.112, 11.818], [2.106, 0.812, 9.985], [0.017, 8.71, 9.026], [1.109, 4.833, 12.29], [3.513, 2.834, 6.061], [2.176, 1.025, 13.319], [9.823, 1.711, 12.209], [0.571, 7.324, 5.616], [4.574, 1.642, 6.434], [4.758, 7.742, 8.455], [4.686, 2.562, 12.042], [8.681, 0.858, 12.878], [5.91, 0.184, 9.982], [7.793, 8.947, 14.616], [0.358, 5.767, 6.055], [1.099, 3.236, 9.735], [0.916, 9.067, 10.335], [5.62, 6.753, 7.517], [9.351, 6.058, 8.581], [1.812, 5.888, 10.192], [9.16, 5.051, 9.894], [4.083, 9.208, 6.04], [4.396, 5.221, 10.081], [0.108, 7.152, 13.654], [9.804, 0.37, 7.274], [9.63, 7.433, 9.374], [4.896, 7.964, 5.315], [0.142, 5.61, 7.676], [4.504, 1.344, 8.039], [9.491, 0.341, 15.547], [3.502, 6.441, 12.194], [0.369, 1.413, 7.978], [4.37, 0.25, 5.616], [4.733, 5.51, 11.639], [9.456, 5.36, 5.32], [1.322, 7.428, 12.561], [3.315, 7.041, 8.621], [2.186, 9.944, 10.848], [9.269, 9.249, 15.25], [8.207, 6.273, 7.467], [3.06, 4.377, 6.374], [7.349, 2.369, 7.063], [7.71, 5.1, 16.221], [9.817, 5.198, 23.628], [6.32, 8.005, 23.684], [8.195, 10.413, 19.535], [1.07, 9.156, 23.253], [9.819, 10.448, 23.63], [8.068, 3.905, 23.257], [5.355, 3.282, 18.763], [1.069, 7.686, 21.862], [1.067, 5.162, 21.67], [2.818, 5.198, 23.624], [0.724, 1.697, 13.087], [7.67, 8.529, 19.055], [2.819, 1.322, 22.154], [2.594, 9.234, 19.437], [8.071, 9.155, 23.257], [6.316, 2.755, 23.685], [6.318, 1.319, 22.159], [1.068, 3.906, 23.252], [8.066, 2.434, 21.871], [10.06, 9.178, 19.106], [2.82, 6.572, 22.154], [9.783, 1.823, 16.773], [4.577, 10.411, 21.672], [9.555, 5.648, 16.941], [2.82, 8.008, 23.68], [4.574, 5.162, 21.672], [4.569, 3.906, 23.254], [2.83, 3.892, 19.632], [2.883, 6.414, 20.02], [0.964, 10.477, 19.547], [8.069, 7.685, 21.868], [4.324, 6.539, 14.975], [5.865, 4.149, 16.326], [8.068, 5.159, 21.674], [3.021, 7.713, 18.18], [9.221, 7.399, 18.226], [2.536, 2.595, 18.156], [4.571, 7.686, 21.866], [9.816, 1.32, 22.157], [4.899, 8.749, 18.511], [2.881, 4.053, 16.617], [1.457, 6.402, 17.829], [6.082, 6.297, 20.034], [8.068, 10.41, 21.674], [6.363, 2.291, 17.28], [6.318, 5.196, 23.631], [9.803, 1.089, 20.081], [4.44, 6.136, 17.883], [8.135, 3.154, 16.672], [1.067, 10.411, 21.67], [0.854, 4.921, 16.328], [9.822, 8.007, 23.68], [4.385, 10.477, 19.461], [4.572, 9.156, 23.255], [1.066, 2.435, 21.863], [1.178, 5.273, 19.551], [2.619, 0.64, 14.837], [6.255, 0.662, 19.875], [0.751, 3.783, 18.223], [6.32, 6.569, 22.158], [4.569, 2.436, 21.865], [9.818, 6.571, 22.156], [6.319, 10.446, 23.633], [2.82, 10.448, 23.623], [0.991, 1.2, 17.859], [2.817, 2.758, 23.678], [8.032, 1.067, 17.9], [4.614, 4.926, 19.598], [2.782, 1.249, 19.934], [9.819, 2.757, 23.682], [9.995, 6.372, 19.871], [0.124, 3.22, 15.67], [9.49, 8.439, 16.608], [4.043, 1.004, 17.621], [2.823, 8.242, 14.508], [5.945, 9.19, 12.212], [10.148, 1.254, 10.654], [6.14, 7.569, 13.94], [5.822, 1.174, 15.715], [0.099, 4.224, 10.836], [4.345, 5.185, 16.207], [7.288, 6.638, 17.426], [7.372, 5.655, 14.402], [4.776, 9.318, 14.681], [8.024, 5.066, 12.334], [6.194, 7.466, 18.65], [2.748, 8.73, 16.545], [0.93, 6.33, 14.828], [4.177, 0.209, 15.812], [10.443, 8.673, 14.241], [6.795, 0.329, 13.684]]}, "structure_after_r2SCAN": {"cell_angstrom": [10.5, 10.5, 29.0], "elements": "Si Si Si O O O O O Si O O O O O O O O O Si O Si O O O Si O O O O O Si O Si O O Si Si O Si Si Si O O O Si O O O Si O O Si O Si Si O O O O O O O O Si O O O Si Si O Si Si Hf O O Hf Hf O Hf O O O O O O Hf O Hf O Hf Hf O O Hf Hf O O O O Hf O O Hf O O O O Hf Hf Hf O Hf O O O O O Hf O O O O O Hf O Hf Hf O Hf O O O Hf O Hf O O O O O Hf O O O O O O Dy O O Dy O Ga Ga O O O Dy Ga O O Ga O Dy", "tags": "10100011001001011011010010101011010110001111011001101101000110010101100012212221222112122222121212221112112111221111212111212122111122222121112111111111111111111111", "positions_angstrom": [[5.273, 9.38, 10.742], [5.356, 6.507, 5.935], [5.493, 1.624, 9.288], [4.18, 5.397, 5.774], [1.628, 4.806, 5.702], [1.114, 8.47, 7.869], [4.771, 2.536, 10.412], [4.292, 4.122, 12.507], [8.049, 5.33, 6.146], [6.78, 2.412, 8.599], [9.077, 3.242, 11.889], [6.089, 2.103, 6.082], [2.906, 4.525, 7.998], [3.166, 1.832, 12.456], [0.042, 10.028, 6.07], [5.853, 2.092, 12.746], [5.766, 6.24, 12.032], [6.75, 5.894, 5.341], [2.935, 5.599, 9.176], [8.821, 6.68, 12.648], [1.043, 8.726, 6.276], [5.588, 8.088, 9.791], [2.514, 9.02, 5.717], [9.442, 9.755, 8.403], [0.743, 1.698, 9.537], [4.476, 9.098, 7.621], [3.629, 9.382, 10.7], [7.927, 3.803, 6.655], [1.937, 10.081, 12.476], [8.487, 1.21, 6.852], [1.558, 6.142, 11.677], [2.057, 0.85, 10.003], [0.017, 8.71, 9.026], [0.774, 4.855, 12.171], [3.513, 2.834, 6.061], [1.948, 1.073, 13.205], [9.602, 1.671, 12.066], [0.571, 7.324, 5.616], [4.574, 1.642, 6.434], [4.758, 7.742, 8.455], [4.531, 2.582, 12.03], [8.495, 0.736, 12.665], [5.867, 0.221, 10.026], [7.401, 8.9, 14.642], [0.358, 5.767, 6.055], [1.004, 3.256, 9.745], [0.906, 9.077, 10.317], [5.62, 6.753, 7.517], [9.351, 6.058, 8.581], [1.604, 5.958, 10.063], [9.013, 5.027, 9.81], [4.083, 9.208, 6.04], [4.144, 5.195, 10.17], [-0.417, 7.23, 13.428], [9.804, 0.37, 7.274], [9.646, 7.422, 9.383], [4.896, 7.964, 5.315], [0.142, 5.61, 7.676], [4.504, 1.344, 8.039], [8.932, 0.396, 15.408], [3.095, 6.45, 12.189], [0.369, 1.413, 7.978], [4.37, 0.25, 5.616], [4.375, 5.516, 11.728], [9.456, 5.36, 5.32], [0.876, 7.438, 12.399], [3.315, 7.041, 8.621], [2.143, 9.971, 10.837], [8.899, 9.28, 15.173], [8.207, 6.273, 7.467], [3.06, 4.377, 6.374], [7.349, 2.369, 7.063], [7.146, 4.861, 16.066], [9.006, 5.1, 23.252], [5.509, 7.907, 23.307], [7.436, 10.263, 19.183], [0.26, 9.058, 22.876], [9.008, 10.35, 23.253], [7.257, 3.807, 22.881], [4.129, 3.107, 18.334], [0.258, 7.588, 21.486], [0.256, 5.064, 21.294], [2.007, 5.1, 23.247], [0.511, 1.753, 12.931], [6.836, 8.408, 18.655], [2.008, 1.224, 21.777], [1.774, 9.11, 19.025], [7.26, 9.057, 22.88], [5.505, 2.657, 23.308], [5.507, 1.221, 21.783], [0.257, 3.808, 22.875], [7.255, 2.336, 21.494], [9.22, 9.073, 18.98], [2.009, 6.474, 21.777], [9.071, 1.906, 16.753], [3.766, 10.313, 21.295], [8.896, 5.634, 16.771], [2.009, 7.91, 23.303], [3.763, 5.064, 21.296], [3.758, 3.808, 22.878], [1.925, 3.769, 19.339], [2.066, 6.263, 19.663], [0.193, 10.387, 19.178], [7.258, 7.587, 21.491], [3.939, 6.397, 14.75], [5.248, 3.955, 16.124], [7.257, 5.061, 21.297], [2.242, 7.567, 17.812], [8.466, 7.352, 17.929], [1.965, 2.473, 17.826], [3.76, 7.588, 21.489], [9.006, 1.222, 21.78], [4.115, 8.562, 18.221], [2.137, 3.953, 16.227], [0.771, 6.159, 17.491], [5.29, 6.131, 19.638], [7.257, 10.312, 21.298], [5.634, 2.118, 17.232], [5.507, 5.098, 23.254], [9.024, 1.053, 19.668], [3.695, 6.009, 17.531], [7.402, 3.155, 17.173], [0.256, 10.313, 21.293], [0.107, 4.827, 15.966], [9.011, 7.909, 23.304], [3.613, 10.297, 19.119], [3.762, 9.058, 22.878], [0.256, 2.337, 21.486], [0.319, 5.089, 19.156], [2.285, 0.861, 14.759], [5.469, 0.687, 19.429], [-0.037, 3.554, 17.79], [5.509, 6.471, 21.781], [3.758, 2.338, 21.488], [9.007, 6.473, 21.779], [5.508, 10.348, 23.256], [2.009, 10.35, 23.246], [0.366, 1.074, 17.518], [2.006, 2.66, 23.301], [7.337, 0.793, 17.519], [3.7, 4.856, 19.259], [2.038, 1.109, 19.59], [9.008, 2.659, 23.305], [9.2, 6.282, 19.532], [-1.13, 3.342, 15.382], [9.223, 8.443, 16.499], [3.452, 0.806, 17.322], [2.484, 8.029, 14.175], [5.836, 9.215, 12.244], [10.027, 1.24, 10.535], [5.86, 7.506, 13.946], [5.406, 1.121, 15.54], [-0.17, 4.13, 10.765], [3.728, 4.98, 15.884], [6.559, 6.595, 16.917], [7.037, 5.411, 14.22], [4.322, 9.175, 14.575], [7.662, 5.01, 12.19], [5.411, 7.264, 18.208], [1.99, 8.432, 16.144], [0.267, 6.268, 14.573], [3.797, 0.168, 15.521], [9.974, 8.733, 14.048], [6.67, 0.347, 13.631]]}, "notes_on_the_results": {"known_limit": "Where our DFT code holds a lanthanide's 4f shell in the core, it uses pslibrary's PAW files with an added f projector. That projector was set by agreement with VASP, so a repeat in VASP isn't wholly independent. "}, "run_times": ["melt and quench of 2 cells with the learned potential PET-MAD, 64 runs (164 atoms): 2,379 to 7,115 s each on 4 vCPUs (AMD EPYC, Intel Xeon).", "r²SCAN relaxation in our DFT code, 128 runs (164 atoms): 133 to 1,207 s each on 16 vCPUs (AMD EPYC, Intel Xeon).", "HSE06 single point in our DFT code, 4 runs (164 atoms): 446 to 975 s each on 16 vCPUs (AMD EPYC, Intel Xeon)."]}